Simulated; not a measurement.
{"material": "Pd₅Ga₃", "family": "compounds of solder joints and wire bonds", "design": {"compound": "Pd5Ga3", "pad": "Pd", "solder": "Ga"}, "formula": "Pd5Ga3", "started_from": "a structure of the plain compound from a list of calculated crystals, which a learned potential may have relaxed", "space_group_of_that_start": "Pbam", "method": "r²SCAN, at 0 K, with the cell and atoms relaxed and without spin–orbit coupling", "check_against_measurements": {"summary": "For plain compounds the change of volume passed its check against diffraction, where differences between two missed by 1.6 percentage points (root mean square, 106 crystals), or 2.1 for those of Fe and Co (19). Differences in the heat missed calorimetry's by 11 kJ for each mole of atoms on 44 crystals, and by 9 on 8 of Fe and Co. Young's modulus was compared with measurements on 15, one of them calculated in another structure, while Fe₃Al, tried later, gave no value. The energy above rivals is unchecked.", "properties": {"change of volume": {"bar": "met", "least_change_taken_as_resolved": "2.2 percentage points"}, "heat of reaction": {"bar": "missed, with an error in a change of 11 kJ for each mole of atoms, against a bar of 8 and 27 for predicting no change", "least_change_taken_as_resolved": "11.1 kJ/mol of atoms"}, "Young's modulus": {"bar": "missed, with an error in a ratio of a factor of 1.33, against a bar of 1.22 and 1.58 for predicting no change", "least_change_taken_as_resolved": "34%"}}}, "warnings": "The compound is in the lowest of the ordered structures that were tried, which isn't always the one that is known, and it may form only when hot or under pressure. Most measured compounds of Cu, Ni, Fe and Co give out more heat than is calculated, so a positive heat needn't mean that one doesn't form. The rivals are the elements and a list of binary compounds, calculated in the same way, with no solid solutions or ternary compounds. Phonons aren't tested.", "volume_change_on_forming_from_the_solid_elements_percent": -11.9, "heat_of_formation_kJ_per_mole_of_atoms": -62.09, "energy_above_its_rivals_kJ_per_mole_of_atoms": 1.28, "rivals_lowest_mixture_by_shares_of_the_atoms": {"Pd2Ga": 0.75, "PdGa": 0.25}, "largest_move_of_an_atom_on_relaxing_angstrom": 0.01, "largest_strain_of_the_cells_shape_percent": 0.4, "passes_the_test_of_stability": true, "test_of_stability": "On relaxing, no atom moves by over 0.6 Å and the cell's shape strains by at most 12%. The crystal also lies at most 5 kJ for each mole of atoms above its rivals, or, if the compound without additives already lies above its own rivals, at most 5 kJ more than that.", "volume_cubic_angstrom_per_atom": 14.557, "density_g_per_cm3": 10.57, "structure_before_relaxing": {"cell_angstrom": [[5.5312, 0.0, 0.0], [0.0, 10.7386, 0.0], [0.0, 0.0, 4.0566]], "symbols": ["Ga", "Ga", "Ga", "Ga", "Ga", "Ga", "Pd", "Pd", "Pd", "Pd", "Pd", "Pd", "Pd", "Pd", "Pd", "Pd"], "fractional_positions": [[0.0, 0.0, 0.0], [0.5, 0.5, 0.0], [0.65182, 0.85308, 0.5], [0.34818, 0.14692, 0.5], [0.15182, 0.64692, 0.5], [0.84818, 0.35308, 0.5], [0.5, 0.0, 0.0], [0.0, 0.5, 0.0], [0.90418, 0.76847, 0.0], [0.09582, 0.23153, 0.0], [0.40418, 0.73153, 0.0], [0.59582, 0.26847, 0.0], [0.6899, 0.60518, 0.5], [0.3101, 0.39482, 0.5], [0.1899, 0.89482, 0.5], [0.8101, 0.10518, 0.5]]}, "structure_after_relaxing": {"cell_angstrom": [[5.4625, 0.0, 0.0], [0.0, 10.5828, 0.0], [0.0, 0.0, 4.029]], "symbols": ["Ga", "Ga", "Ga", "Ga", "Ga", "Ga", "Pd", "Pd", "Pd", "Pd", "Pd", "Pd", "Pd", "Pd", "Pd", "Pd"], "fractional_positions": [[0.0, 0.0, 0.0], [0.5, 0.5, 0.0], [0.65239, 0.85393, 0.5], [0.34761, 0.14607, 0.5], [0.15239, 0.64607, 0.5], [0.84761, 0.35393, 0.5], [0.5, 0.0, 0.0], [0.0, 0.5, 0.0], [0.90345, 0.76857, 0.0], [0.09655, 0.23143, -0.0], [0.40345, 0.73143, -0.0], [0.59655, 0.26857, 0.0], [0.68871, 0.60443, 0.5], [0.31129, 0.39557, 0.5], [0.18871, 0.89557, 0.5], [0.81129, 0.10443, 0.5]]}, "hill_moduli_GPa": {"young": 118.7, "bulk": 162.0, "shear": 43.1}, "elastic_constants_in_the_relaxed_structures_axes_GPa": [[220.2, 104.0, 140.1, 0.0, 0.0, 0.0], [104.0, 244.8, 142.6, 0.0, 0.0, 0.0], [140.1, 142.6, 225.7, 0.0, 0.0, 0.0], [0.0, 0.0, 0.0, 46.7, 0.0, -0.0], [0.0, 0.0, 0.0, 0.0, 53.2, -0.0], [0.0, 0.0, 0.0, -0.0, -0.0, 25.4]], "elasticity": "Voigt order xx, yy, zz, yz, xz, xy, with engineering shears, from stresses under strains of about 1% with the atoms relaxed. The moduli are Hill's means for random grains.", "run_times": ["r²SCAN relaxation of the cell, 2 runs (16 atoms): 82 to 174 s each on 16 vCPUs (Intel Xeon).", "r²SCAN relaxation in a strained cell, 9 runs (16 atoms): 89 to 279 s each on 16 vCPUs (AMD EPYC, Intel Xeon).", "r²SCAN bands in the DFT code (16 atoms): 22 s on 16 vCPUs (AMD EPYC)."]}